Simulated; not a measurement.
{"formula": "Ba2Ag5BiS6", "space_group": "C2/m", "property": "relaxed structure and formation energy", "method": {"name": "r²SCAN", "program": "dft", "known_error": "On compounds other than oxides and halides in our tests, it missed measured formation enthalpies by 0.06 eV per atom and volumes by 1.6% on average. Its competing phases and elements may have used any of our builds. Put on one zero, their energies agreed within 0.13 meV per atom in nine of ten, but about one magnetic run in fifty ended in another state."}, "notes": ["A learned potential took the relaxation's first steps, and DFT finished it. No distortion of lower symmetry was looked for, except any that an order of spins or orbitals brings, so the crystal may be unstable against one.", "The values with spin–orbit coupling rest on a further run, with no atom moved. All the others leave it out. In our tests on four compounds of Pb, formation energies lay 0.12 eV per atom below measured enthalpies on average without the coupling, and 0.03 below with it.", "The hull is built from a list of measured and predicted phases of these elements, in the same method. Most of those were relaxed by a learned potential and then loosely by DFT, which in a few left the potential's cell as it was.", "In our tests the cohesive energies of 22 transition metals missed by 0.4 eV per atom on average, and a compound carries its elements' errors in proportion.", "Without spin–orbit coupling, which lowers free atoms of Tl, Pb, Bi and Po, the cohesive energy is too high.", "A label such as Ag1 counts that element's sites, in the structure's order.", "Our list of phases has no other structure of this formula, so none was compared.", "r²SCAN puts Cu's and Ag's filled d levels too high, so such a compound's gap is typically 0.6 to 1.1 eV too narrow, and can close.", "With spin–orbit coupling a gap in r²SCAN is usually too narrow, so it needn't be nearer the real one than the gap without."], "values": {"formation_energy_eV_per_atom": -0.876, "energy_above_hull_meV_per_atom": 0, "cohesive_energy_eV_per_atom": 3.62, "band_gap_eV": 1.51, "gap_is_direct": false, "least_direct_gap_eV": 1.67, "density_g_per_cm3": 6.08, "volume_Å3_per_atom": 23.7, "magnetic_order": "none", "formation_energy_with_spin_orbit_eV_per_atom": -0.85, "band_gap_with_spin_orbit_eV": 0.98, "least_direct_gap_with_spin_orbit_eV": 1.11, "dimensions_of_bonding": 3, "is_polar": false, "nearest_neighbours_Å": {"Ag–S": 2.39, "Bi–S": 2.85, "Ba–S": 3.18}, "neighbours": {"Ag1": "2 S at 2.39 Å (180° apart) and 6 Ag (2 at 2.81 and 4 at 2.98 Å)", "Ag2": "4 S (2 at 2.58, 1 at 2.66 and 1 at 2.70 Å) and 1 Ag at 2.81 Å [AgS₄, with angles of 98, 104, 110 and 119°]", "Ag3": "4 S (1 at 2.60, 2 at 2.63 and 1 at 2.86 Å) and 2 Ag at 2.98 Å [AgS₄, with angles of 88, 97, 107 and 126°]", "Ba": "7 S at 3.18 to 3.28 Å", "Bi": "6 S (2 at 2.85 and 4 at 2.87 Å) [BiS₆ octahedron, angles 85 to 95°]", "S1": "1 Ag at 2.66 Å, 2 Bi at 2.87 Å and 3 Ba (1 at 3.22 and 2 at 3.28 Å)", "S2": "5 Ag at 2.39 to 2.86 Å and 2 Ba at 3.21 Å", "S3": "3 Ag (2 at 2.58 and 1 at 2.60 Å), 1 Bi at 2.85 Å and 2 Ba at 3.18 Å"}, "shortest_distances_of_other_pairs_Å": {"Ag–Bi": 3.58, "Ag–Ba": 3.8}, "lowest_mixture_of_other_formulas": [{"formula": "BaAg2S2", "space_group": "R-3", "share_of_atoms": 0.417, "formation_energy_eV_per_atom": -1.079, "structure_is_from": "our own calculations"}, {"formula": "BaAg8S5", "space_group": "P2_1/m", "share_of_atoms": 0.333, "formation_energy_eV_per_atom": -0.473, "structure_is_from": "the Materials Project"}, {"formula": "BaBi2S4", "space_group": "P-6", "share_of_atoms": 0.25, "formation_energy_eV_per_atom": -1.057, "structure_is_from": "the Materials Project"}], "energy_above_that_mixture_meV_per_atom": -4}, "structure": {"cell": {"a": 13.857, "b": 4.235, "c": 11.358, "beta": 95.27}, "sites": [["Ag", "2a", 0, 0, 0], ["Ag", "4i", 0.018, 0, 0.2483], ["Ag", "4i", 0.3549, 0, 0.0381], ["Ba", "4i", 0.2535, 0, 0.7053], ["Bi", "2d", 0, 0.5, 0.5], ["S", "4i", 0.1305, 0, 0.4508], ["S", "4i", 0.1597, 0, 0.1002], ["S", "4i", 0.4131, 0, 0.2628]], "relaxed_in": "r²SCAN", "before_relaxation": {"source": "a guess, made by putting other elements into another crystal's structure, and relaxing or resizing it with learned potentials", "space_group": "C2/m", "cell": {"a": 13.955, "b": 4.223, "c": 11.358, "beta": 95.38}, "sites": [["Ag", "2a", 0, 0, 0], ["Ag", "4i", 0.0167, 0, 0.2481], ["Ag", "4i", 0.351, 0, 0.0377], ["Ba", "4i", 0.2534, 0, 0.7042], ["Bi", "2d", 0, 0.5, 0.5], ["S", "4i", 0.1297, 0, 0.4502], ["S", "4i", 0.1589, 0, 0.1019], ["S", "4i", 0.4117, 0, 0.2623]]}}, "notes_on_the_results": {"notes": ["Through its 2 S, Ag1 shares corners with 8 Ag (Ag–S–Ag 67 to 138°) and 4 Ba. Through its 4 S, Ag2 shares edges with 3 Ba and 2 Bi, and corners with 8 Ag (Ag–S–Ag 67 to 156°) and 3 Ba. Through its 4 S, Ag3 shares edges with 2 Ag and 3 Ba, and corners with 10 Ag (Ag–S–Ag 73 to 156°), 2 Ba and 1 Bi. Through its 7 S, Ba shares faces with 2 Ba, edges with 6 Ag, 2 Ba and 3 Bi, and corners with 7 Ag and 2 Bi. Through its 6 S, Bi shares edges with 4 Ag, 6 Ba and 2 Bi, and corners with 2 Ag and 4 Ba.", "The formation energy is relative to fcc Ag, bcc Ba, rhombohedral Bi and orthorhombic S₈.", "The BaAg₂S₂ in the mixture lies 27 meV per atom below a measured form, which is in space group P-3m1 (COD 1509711).", "The relaxed crystal is itself among the listed phases, one built by analogy with a form of Ba₂YAg₅S₆.", "No moments survive from a start with parallel spins.", "The band gap is indirect, from Γ to the zone-boundary point k = (1, 0, 0). The least direct gap lies at a point near k = (0.46, 0, 0.04). Here k is in the reciprocal axes of the conventional cell."]}, "run_times": {"relaxation_and_ground_state": ["The learned potential PET-MAD, first guess at the structure, which DFT may not use (14 atoms): 19 s on 4 vCPUs (Intel Xeon).", "r²SCAN single point, 2 runs (14 atoms): 11 s (24 k-points) and 15 s (36 k-points, spin-polarised) on 4 vCPUs (AMD EPYC).", "r²SCAN single point (14 atoms, 144 k-points): 9 s on 16 vCPUs (AMD EPYC).", "r²SCAN relaxation (14 atoms, 36 k-points, 5 steps): 8 s on 16 vCPUs (AMD EPYC).", "r²SCAN single point with band energies (14 atoms, 36 k-points, bands at 62 k-points): 10 s on 16 vCPUs (AMD EPYC).", "r²SCAN single point with band energies (14 atoms, 36 k-points, bands at 26 k-points): 17 s on 4 vCPUs (AMD EPYC).", "r²SCAN+SOC single point with band energies, 2 runs (14 atoms, 24 k-points): 13 s (bands at 10 k-points) and 19 s (with a search for the band edges over many further k-points) on 16 vCPUs (AMD EPYC).", "Together these used 20 vCPU-minutes."]}}